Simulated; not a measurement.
{"formula": "CaMgGe2O6", "space_group": "C2/c", "property": "point defect", "of": {"defect": "Mn on Mg's site"}, "method": {"name": "r²SCAN supercell at one k-point, searched from several starting structures in PBEsol, corrected for its size, and set against HSE06's band edges", "program": "VASP 6.6.1, with our DFT code for the band edges and the permittivity, and pydefect 0.10.1 for the correction", "known_error": "Twenty-nine levels of Ti to Cu, nearly all in tetrahedral semiconductors, were 0.2 eV from measured ones on average, but both in gaps of over 3.5 eV were 0.8 too high; formation energies were 0.5 eV off for Schottky and Frenkel pairs, nearly all in halides, and a like calculation of neutral oxygen vacancies was 0.8 eV off."}, "notes": ["Charges from +3 to −1 were calculated, in a supercell of 80 atoms whose images lie 10.1 Å apart. There, at one mean-value k-point, away from Γ, VASP relaxed 26 defect structures with PBEsol, and then, with r²SCAN, the best at each charge that the defect held. A relaxation stops, often at its first step in the second functional, once it is predicted to gain under 4 meV more in the first or 8 meV in the second, and that gain is counted. One that runs out of steps may have up to 50 meV left. The size correction (after Kumagai and Oba) uses a static permittivity of 8.4 to 9.5 by axis.", "Where Mn has a partly filled d or f shell, its levels are less sure, since r²SCAN misplaces such a shell.", "The remaining notes are on the crystal's structure and ground state.", "The gap in r²SCAN is typically 20 to 30% too narrow, by our tests."], "caution": "Some of these results are doubtful; see the notes after them.", "structure": {"cell": {"a": 10.124, "b": 8.95, "c": 5.432, "beta": 105.28}, "sites": [["Ca", "4e", 0, 0.1949, 0.25], ["Mg", "4e", 0, 0.5886, 0.25], ["Ge", "8f", 0.2156, 0.0991, 0.7727], ["O", "8f", 0.1081, 0.4089, 0.1333], ["O", "8f", 0.1355, 0.2633, 0.6591], ["O", "8f", 0.1411, 0.0286, 0.0144]], "relaxed_in": "r²SCAN", "starting_structure": "a calculated one from the Materials Cloud three-dimensional crystals database, as copied in the data set Massive Atomic Diversity"}, "values": {"host_band_gap_eV": 5.17, "stable_charges": [2, 1, 0], "transition_levels": [{"charges": "+2/+1", "above_valence_band_eV": 1.81, "below_conduction_band_eV": 3.36}, {"charges": "+1/0", "above_valence_band_eV": 2.87, "below_conduction_band_eV": 2.3}], "formation_energy_with_fermi_level_at_valence_band_top_eV": {"+2": -4.71, "+1": -2.9, "0": -0.03}, "formation_energy_with_fermi_level_in_mid_gap_eV": -0.32, "growth_for_these_energies": {"favours_the_defect": "most", "chemical_potentials_from_elements_at_0_K_eV": {"Mn": -1.18, "Mg": -3.55}, "in_equilibrium_with": ["solid CaMnGe₂O₆ from the Materials Project"]}, "unpaired_electrons": {"+2": 3, "+1": 4, "0": 5}, "capture_of_a_carrier": {"charge_before": 0, "captures": "hole", "zero_phonon_line_eV": 2.87, "relaxation_energy_eV": 1.17, "mean_phonon_energy_meV": 66, "huang_rhys_factor": 17.7, "classical_barrier_to_nonradiative_capture_eV": 0.62, "emission_peak_if_radiative_eV": 1.7, "emission_width_at_300_K_eV": 0.71}}, "ground_state": {"method": "r²SCAN", "program": "our DFT code", "energy_above_hull_meV_per_atom": 0, "magnetic_order": "none"}, "notes_on_the_results": {"notes": ["Aligned by the mean electrostatic potential, HSE06's valence-band top lies 0.80 eV below r²SCAN's, and its conduction-band bottom 0.31 eV above r²SCAN's, whose gap is 4.07 eV with the supercell's settings. Unless it is said below, a deep level stays put while those edges move, so its depth changes by that edge's shift.", "At a charge of +2, with three unpaired electrons and 95% of the atoms' spin on one Mn, it has 6 O at 1.88 to 1.98 Å, where Mg had 6 O at 2.06 to 2.13 Å. At a charge of +1, with four unpaired electrons and 94% of the atoms' spin on one Mn, it has 6 O at 1.94 to 2.13 Å, where Mg had 6 O at 2.06 to 2.13 Å. At a charge of 0, with five unpaired electrons and 95% of the atoms' spin on one Mn, it has 6 O at 2.11 to 2.19 Å, where Mg had 6 O at 2.06 to 2.13 Å.", "At a charge of 0 the defect can capture a hole from the valence-band top, which frees 2.87 eV. The atoms then move, by 1.9 amu^½ Å in mass-weighted distance, and give 1.17 eV to phonons, so the emission peaks at 1.70 eV. Of that relaxation, 0.38 eV is the correction for the cell's size, mostly for the ions' polarisation beyond it. The motion and its forces are only those within the cell. By the forces that set off that motion, the phonons' mean energy is 66 meV, and so the Huang–Rhys factor is 18. That makes the band 0.65 eV wide at half its height in the cold, and 0.71 eV at 300 K. The two states' parabolas cross 0.62 eV up, which is the classical barrier to capture without light. Any error in HSE06's gap passes into these energies. Stiff modes rule the phonons' mean energy, so the Huang–Rhys factor is a lower bound. This isn't the light of a transition within Mn's own d or f shells, which wasn't calculated. The hole is taken from its band's edge, though by this method it first traps itself in this crystal, by 0.79 eV, which would lower the zero-phonon line by as much. In our tests in GaN, this method's emission peaks were 0.15 to 0.9 eV too low.", "With the Fermi level at the valence-band top, the formation energy is −2.12 eV at a charge of +3 and 8.32 eV at −1. By these runs those charges are never stable, and in a larger cell the defect may not keep them.", "O₂ is taken as no richer than at 1000 K and 1 bar, and all else is at 0 K. With the Fermi level less than 2.90 eV above the valence-band top its energy is below zero, so it would form until it had pushed the Fermi level back. When neutral it costs about nothing, so it mixes freely with the host.", "Only the nearest neighbours are listed, so longer bonds may be left out. HSE06 often makes so wide a gap too narrow, by a few tenths of an eV or, in the widest, by over 2 eV, so levels may lie further from one edge or both than is given, and one just inside the true gap may be missed. The edges' error also passes into the formation energies of charged states, and of those with a shallow or localised carrier."]}, "run_times": {"this_property": ["Our DFT code, r²SCAN single point (20 atoms, 48 k-points): 13 s on 4 vCPUs (AMD EPYC).", "Our DFT code, HSE06 single point with band energies (20 atoms, 30 k-points, bands at 1 k-point): 58 s on 16 vCPUs (AMD EPYC).", "Our DFT code, r²SCAN single point with band energies (20 atoms, 90 k-points, bands at 4 k-points): 18 s on 4 vCPUs (AMD EPYC).", "Our DFT code, r²SCAN DFPT Γ-point phonons, permittivity and Born charges with their ground state (20 atoms, 48 k-points, further k-points of its own for the field's response): 53 s on 16 vCPUs (Intel Xeon).", "pydefect, finite-size charge corrections, 28 runs: 1 to 3 s each on 4 vCPUs, summing to 56 s.", "Its runs, timed or not, include those on the perfect crystal, and any on an element, but not those behind its hull of competing phases."]}}